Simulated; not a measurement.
{"formula": "V5Cu", "space_group": "Cmmm", "property": "electric field gradients and quadrupole couplings", "method": {"name": "r²SCAN", "program": "dft", "known_error": "In our tests on 74 crystals, none a known magnet or with a U, 83 quadrupole couplings lay typically 10% from the measured ones, but small ones can be far off, and in four salts with nearly degenerate d orbitals Fe's Mössbauer splittings were mostly 1.6 to 3 times too large."}, "notes": ["The gradients are for atoms at rest. Vzz is the tensor's principal value of largest size. A coupling is the size of eQVzz/h, for the isotope's tabulated quadrupole moment Q (Stone, IAEA, INDC(NDS)-0833, 2021). A site's number counts its element's sites in the structure's order.", "The gradients are those of the magnetic state, whose order, uneven filling of the orbitals or slight distortion can give a site a gradient or an asymmetry that the structure's symmetry forbids. Where it makes a site's atoms differ, the largest is given. An NQR line leaves out the hyperfine field of that order, which would split it.", "The remaining notes are on the crystal's structure and ground state.", "r²SCAN can give a metal moments that are too large, or that the real one lacks, and can choose the wrong order."], "caution": "Some of these results are doubtful; see the notes after them.", "structure": {"cell": {"a": 4.232, "b": 12.284, "c": 3.048}, "sites": [["V", "2a", 0, 0, 0], ["V", "4i", 0, 0.3283, 0], ["V", "4j", 0, 0.1635, 0.5], ["Cu", "2c", 0.5, 0, 0.5]], "relaxed_in": "r²SCAN", "starting_structure": "a calculated one from the Alexandria database"}, "values": {"sites": {"V1": {"Vzz_1e21_V_per_m2": 1.05, "asymmetry": 0.7, "isotope": "51V", "quadrupole_coupling_size_MHz": 1.33, "highest_NQR_line_MHz": 0.269}, "V2": {"Vzz_1e21_V_per_m2": 1.56, "asymmetry": 0.75, "isotope": "51V", "quadrupole_coupling_size_MHz": 1.97, "highest_NQR_line_MHz": 0.396}, "V3": {"Vzz_1e21_V_per_m2": -2.48, "asymmetry": 0.91, "isotope": "51V", "quadrupole_coupling_size_MHz": 3.12, "highest_NQR_line_MHz": 0.609}, "Cu": {"Vzz_1e21_V_per_m2": 2.1, "asymmetry": 0.66, "Vzz_axis": "along c", "isotope": "63Cu", "quadrupole_coupling_size_MHz": 11.2, "highest_NQR_line_MHz": 5.98}}}, "ground_state": {"method": "r²SCAN", "program": "dft", "energy_above_hull_meV_per_atom": 42, "magnetic_order": "antiferromagnetic"}, "notes_on_the_results": {"notes": ["By Löwdin's projections, Cu's d orbitals hold 9.61 electrons, and dxy + dx²−y² − (dxz + dyz)/2 − dz² is −0.03, with z along the axis of Vzz. These counts move charge from anions to cations, so they compare only between sites with like neighbours, and to about 0.03 electron. A positive imbalance makes Vzz more positive, but uneven p orbitals, which aren't counted, often outweigh it.", "At V1, V2 and V3, a coarser mesh of k-points may change the gradient by up to a quarter, or by 0.04 × 10²¹ V/m² where it is small.", "Where the asymmetry is near 1, Vzz's sign and axis say little."]}, "run_times": {"this_property": ["r²SCAN single point with electric field gradients, 2 runs (12 atoms, spin-polarised): 59 s (512 k-points) and 2.0 min (1,280 k-points) on 16 vCPUs (AMD EPYC).", "r²SCAN single point (12 atoms, 512 k-points, spin-polarised): 63 s on 16 vCPUs (AMD EPYC).", "Together these used 64 vCPU-minutes."]}}